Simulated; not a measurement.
{"formula": "Zr4Si3Sb5", "space_group": "P-4m2", "property": "relaxed structure and formation energy", "method": {"name": "r²SCAN", "program": "dft", "known_error": "On compounds other than oxides and halides in our tests, it missed measured formation enthalpies by 0.06 eV per atom and volumes by 1.6% on average. Its competing phases and elements may have used any of our builds. Put on one zero, their energies agreed within 0.13 meV per atom in nine of ten, but about one magnetic run in fifty ended in another state."}, "notes": ["A learned potential took the relaxation's first steps, and DFT finished it. No distortion of lower symmetry was looked for, except any that an order of spins or orbitals brings, so the crystal may be unstable against one.", "The values with spin–orbit coupling rest on a further run, with no atom moved. All the others leave it out.", "The hull is built from a list of measured and predicted phases of these elements, in the same method. Most of those were relaxed by a learned potential and then loosely by DFT, which in a few left the potential's cell as it was.", "In our tests the cohesive energies of 22 transition metals missed by 0.4 eV per atom on average, and a compound carries its elements' errors in proportion.", "The states at the Fermi level are averaged over about 0.1 eV.", "A label such as Zr1 counts that element's sites, in the structure's order.", "The formation energy is relative to ω-Zr (lower in r²SCAN than its usual form), diamond Si and rhombohedral Sb.", "Our list of phases has no other structure of this formula, so none was compared.", "The relaxed crystal is itself among the listed phases, one from the Materials Project."], "values": {"formation_energy_eV_per_atom": -0.622, "energy_above_hull_meV_per_atom": 27, "cohesive_energy_eV_per_atom": 4.75, "band_gap_eV": 0.0, "states_at_fermi_level_per_eV_per_atom": 0.29, "unenhanced_sommerfeld_coefficient_mJ_per_K2_per_mol_of_atoms": 0.69, "density_g_per_cm3": 6.87, "volume_Å3_per_atom": 21.31, "magnetic_order": "none", "formation_energy_with_spin_orbit_eV_per_atom": -0.622, "band_gap_with_spin_orbit_eV": 0.0, "states_at_fermi_level_with_spin_orbit_per_eV_per_atom": 0.3, "dimensions_of_bonding": 3, "is_polar": false, "nearest_neighbours_Å": {"Si–Sb": 2.72, "Si–Si": 2.72, "Zr–Si": 2.85, "Zr–Sb": 2.94}, "neighbours": {"Zr1": "4 Si at 2.85 Å and 5 Sb (4 at 2.96 and 1 at 3.13 Å)", "Zr2": "2 Si at 2.94 Å and 7 Sb (2 at 2.94, 4 at 2.97 and 1 at 3.17 Å)", "Si1 and Si2": "4 Si at 2.72 Å and 4 Zr at 2.85 Å", "Si3": "4 Sb at 2.72 Å and 4 Zr at 2.94 Å", "Sb1": "4 Si at 2.72 Å and 4 Zr at 2.94 Å", "Sb2 and Sb3": "5 Zr at 2.96 to 3.17 Å and 4 Sb at 3.35 Å"}, "shortest_distances_of_other_pairs_Å": {"Zr–Zr": 3.84}, "lowest_mixture_of_other_formulas": [{"formula": "ZrSi", "space_group": "Cmcm", "share_of_atoms": 0.5, "formation_energy_eV_per_atom": -0.98, "structure_is_from": "the Materials Project"}, {"formula": "ZrSb2", "space_group": "Pnnm", "share_of_atoms": 0.25, "formation_energy_eV_per_atom": -0.637, "structure_is_from": "the Materials Project"}, {"formula": "Sb", "share_of_atoms": 0.25}], "energy_above_that_mixture_meV_per_atom": 27}, "structure": {"cell": {"a": 3.84, "c": 17.342}, "sites": [["Zr", "2g", 0, 0.5, 0.1215], ["Zr", "2g", 0, 0.5, 0.6282], ["Si", "1a", 0, 0, 0], ["Si", "1b", 0.5, 0.5, 0], ["Si", "1c", 0.5, 0.5, 0.5], ["Sb", "1d", 0, 0, 0.5], ["Sb", "2g", 0, 0.5, 0.3019], ["Sb", "2g", 0, 0.5, 0.8108]], "relaxed_in": "r²SCAN", "before_relaxation": {"source": "a calculated one from the Materials Project", "space_group": "P-4m2", "cell": {"a": 3.85, "c": 17.436}, "sites": [["Zr", "2g", 0, 0.5, 0.1206], ["Zr", "2g", 0, 0.5, 0.6278], ["Si", "1a", 0, 0, 0], ["Si", "1b", 0.5, 0.5, 0], ["Si", "1c", 0.5, 0.5, 0.5], ["Sb", "1d", 0, 0, 0.5], ["Sb", "2g", 0, 0.5, 0.3004], ["Sb", "2g", 0, 0.5, 0.8099]]}}, "notes_on_the_results": {"notes": ["No lower state came from starting with parallel spins."]}, "run_times": {"relaxation_and_ground_state": ["r²SCAN single point, 5 runs (12 atoms): from 9 s (128 k-points, light settings) to 28 s (36 k-points, spin-polarised) on 4 vCPUs, summing to 99 s.", "r²SCAN relaxation (12 atoms, 196 k-points, 5 steps): 15 s on 16 vCPUs (AMD EPYC).", "r²SCAN single point with band energies (12 atoms, 196 k-points, bands at 111 k-points): 88 s on 4 vCPUs (Intel Xeon Platinum 8488C).", "r²SCAN single point with density of states (12 atoms, 98 k-points, 784-point k-mesh for the density of states): 24 s on 4 vCPUs (Intel Xeon 6975P-C).", "r²SCAN+SOC single point with density of states (12 atoms, 98 k-points, 784-point k-mesh for the density of states): 2.5 min on 4 vCPUs (Intel Xeon Platinum 8488C).", "Together these used 28 vCPU-minutes."]}}